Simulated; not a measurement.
{"formula": "La4GaSnO", "space_group": "Cmcm", "property": "plasma frequency and Fermi velocity", "method": {"name": "r²SCAN", "program": "The DFT code and BoltzTraP2 26.3.1", "known_error": "In our tests on 28 metals, its plasma frequencies missed the measured ones by 13% in the median and were mostly too high, most of all in the magnets Fe and FeSn, at 1.7 and 2.6 times the measured."}, "notes": ["BoltzTraP2 interpolated the bands from 1670 irreducible k-points. The sums over the Fermi surface are at 300 K, without spin–orbit coupling. The plasma frequency is Drude's, unscreened. All electrons are taken to have one mean free path λ, which isn't calculated. Correlations that make electrons heavier are left out."], "structure": {"cell": {"a": 6.825, "b": 17.417, "c": 6.839}, "sites": [["La", "4c", 0, 0.0565, 0.25], ["La", "4c", 0, 0.4209, 0.25], ["La", "8d", 0.25, 0.25, 0], ["Ga", "4c", 0, 0.8806, 0.25], ["Sn", "4c", 0, 0.6102, 0.25], ["O", "4c", 0, 0.2739, 0.25]], "relaxed_in": "r²SCAN", "starting_structure": "a calculated one from the Alexandria database"}, "values": {"plasma_frequency_eV": 2.03, "rms_fermi_velocity_1e5_m_per_s": 2.53, "resistivity_times_mean_free_path_1e-16_ohm_m2": 34.3, "lowest_plasma_frequency_eV": 1.84, "highest_plasma_frequency_eV": 2.2, "resistivity_times_mean_free_path_along_best_axis_1e-16_ohm_m2": 29.9, "resistivity_times_mean_free_path_along_worst_axis_1e-16_ohm_m2": 38.6}, "ground_state": {"method": "r²SCAN", "program": "dft", "energy_above_hull_meV_per_atom": 52, "magnetic_order": "none"}, "notes_on_the_results": {"notes": ["The plasma frequency is 2.20 eV along c, 2.03 along a and 1.84 along b, with a root mean square of 2.03. On their own k-mesh, these sums have 0.72 states per eV and atom at the Fermi level.", "The resistivity times λ is 29.9 × 10⁻¹⁶ Ω m² along c, 35.7 along a and 38.6 along b, with a harmonic mean of 34.3."]}, "run_times": {"this_property": ["r²SCAN single point with band energies, 10 runs (14 atoms, 120 k-points): from 12 s (bands at 42 k-points) to 87 s (bands at 650 k-points) on 16 vCPUs (AMD EPYC), summing to 7.0 min.", "BoltzTraP2, band interpolation and Boltzmann transport, 5 runs (14 atoms): from 2 s (8 bands, 112 irreducible k-points) to 19 s (8 bands, 1,670 irreducible k-points) on 4 vCPUs (AMD EPYC), summing to 33 s.", "Together these used 1.9 vCPU-hours."]}}